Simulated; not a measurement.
{"formula": "Sc4ZnC2Bi", "space_group": "P-6m2", "property": "Bader charges", "method": {"name": "r²SCAN, with Bader's analysis of the density", "program": "our DFT code", "known_error": "In our tests on over 100 crystals, our DFT code's and VASP's mean charges of an element differed by 0.01 e in the median, and by about 0.3 e at most, in perchlorates, where our DFT code's match a calculation with all the electrons."}, "notes": ["A Bader charge is not an oxidation state: in a salt it's usually smaller, and in an alloy it also counts how the atoms share the space.", "Our own script averages the atoms' charges, and gives any maximum of the density on a bond between two like atoms of a non-metal or metalloid to those atoms.", "Electrons between the atoms, as in an electride, count as an atom's unless the density has a maximum there.", "The values leave out spin–orbit coupling.", "The remaining notes are on the crystal's structure and ground state.", "r²SCAN can give a metal moments that are too large, or that the real one lacks, and can choose the wrong order."], "caution": "The crystal's structure or ground state is in some doubt; see the notes after the results.", "structure": {"cell": {"a": 3.403, "c": 14.304}, "sites": [["Sc", "2g", 0, 0, 0.3242], ["Sc", "2h", "1/3", "2/3", 0.157], ["Zn", "1a", 0, 0, 0], ["C", "2i", "2/3", "1/3", 0.2437], ["Bi", "1d", "1/3", "2/3", 0.5]], "relaxed_in": "r²SCAN", "starting_structure": "a calculated one from the Open Quantum Materials Database"}, "values": {"mean_charges_e": {"Sc": 1.63, "Zn": -1.04, "C": -2.27, "Bi": -0.92}, "mean_basin_volumes_Å3": {"Sc": 11.1, "Zn": 28.4, "C": 18.6, "Bi": 33.4}}, "ground_state": {"method": "r²SCAN", "program": "our DFT code", "energy_above_hull_meV_per_atom": 80, "magnetic_order": "antiferromagnetic", "kind_of_order_is_decided_in_this_method": false}, "notes_on_the_results": {"notes": ["The remaining notes are on the crystal's structure and ground state.", "The magnetic order is undecided, since the lowest states are too close to rank with confidence."]}, "run_times": {"this_property": ["Our DFT code, r²SCAN single point with Bader charges (16 atoms, 450 k-points, spin-polarised): 43 s on 16 vCPUs (AMD EPYC)."]}}